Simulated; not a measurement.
{"formula": "La2Si3O9", "space_group": "P6_3/m", "property": "Bader charges", "method": {"name": "r²SCAN, with Bader's analysis of the density", "program": "our DFT code", "known_error": "In our tests on over 100 crystals, our DFT code's and VASP's mean charges of an element differed by 0.01 e in the median, and by about 0.3 e at most, in perchlorates, where our DFT code's match a calculation with all the electrons."}, "notes": ["Sites are numbered by element in the order of the structure's list, and are given only where an element's atoms differ by 0.05 e or more.", "A Bader charge is not an oxidation state: in a salt it's usually smaller, and in an alloy it also counts how the atoms share the space.", "Our own script averages the atoms' charges, and gives any maximum of the density on a bond between two like atoms of a non-metal or metalloid to those atoms.", "The remaining notes are on the crystal's structure and ground state.", "The gap in r²SCAN is typically 20 to 30% too narrow, by our tests."], "caution": "The crystal's structure or ground state is in some doubt; see the notes after the results.", "values": {"mean_charges_e": {"La": 2.27, "Si": 3.32, "O": -1.61}, "charges_of_unlike_sites_e": {"O1": -1.7, "O2": -1.57}, "mean_basin_volumes_Å3": {"La": 19.6, "Si": 2.8, "O": 16.8}}, "structure": {"cell": {"a": 6.786, "c": 10.161}, "sites": [["La", "4f", "1/3", "2/3", 0.0272], ["Si", "6h", 0.2738, 0.0398, 0.25], ["O", "6h", 0.0338, 0.7938, 0.25], ["O", "12i", 0.0419, 0.6362, 0.6175]], "relaxed_in": "r²SCAN", "starting_structure": "a calculated one from the Materials Project"}, "ground_state": {"method": "r²SCAN", "program": "our DFT code", "energy_above_hull_meV_per_atom": 43, "magnetic_order": "none"}, "notes_on_the_results": {"notes": ["The remaining notes are on the crystal's structure and ground state.", "Learned potentials relaxed some other structures of this formula and put them higher, and DFT didn't calculate them, so one may still be lower."]}, "run_times": {"this_property": ["Our DFT code, r²SCAN single point with Bader charges (28 atoms, 144 k-points): 13 s on 16 vCPUs (AMD EPYC)."]}}